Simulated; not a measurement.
{"series": "Ions by the loss of OEt from MCl2(OEt), in the gas", "what_changes": "the central atom, M", "about": "These values are gathered from the members' own records, and the series may have further members that aren't given here. A pair of members is compared in the methods that have both. The methods disagree on it if two put it in opposite orders, each by more than any stated margin, and it's otherwise too close to tell if one is within that margin. Signs are counted likewise. A percentage is null where the mean size is within the margin. Agreement between methods doesn't show that they're right.", "quantities": [{"quantity": "the threshold at 0 K of dissociative attachment, with the electron on what is lost, in eV", "methods_and_checks": ["A threshold is the least energy that an electron has to bring for the parts at rest, with no barrier or resonance calculated, and a negative one means that the step gives out energy. Single points in PySCF, in a triple-zeta basis with diffuse functions (quadruple zeta for CCSD(T)), on ωB97X-D3(BJ) structures, with a shared spin–orbit shift and, unless the value is vertical, zero-point energy. A member may never have been made. Each ion has the lowest form that any start reached. Other isomers weren't searched for, and may lie lower. Thresholds of attachment aren't checked against measurements."], "members": [{"member": "e⁻ + ScCl2(OEt) → ScCl2 + OEt⁻", "note": "ωB97M-V is 0.46 eV from CCSD(T) for this value, so the main value is unsure.", "ωB97M-V": 3.41, "PBE0-D3(BJ)": 3.5, "r²SCAN-D4": 3.48, "B2GP-PLYP-D3(BJ)": 3.7, "CCSD(T)": 3.87}, {"member": "e⁻ + YCl2(OEt) → YCl2 + OEt⁻", "ωB97M-V": 3.49, "PBE0-D3(BJ)": 3.37, "r²SCAN-D4": 3.35, "B2GP-PLYP-D3(BJ)": 3.44, "CCSD(T)": 3.51}, {"member": "e⁻ + LaCl2(OEt) → LaCl2 + OEt⁻", "ωB97M-V": 3.47, "PBE0-D3(BJ)": 3.3, "r²SCAN-D4": 3.22, "B2GP-PLYP-D3(BJ)": 3.35, "CCSD(T)": 3.43}, {"member": "e⁻ + TiCl2(OEt) → TiCl2 + OEt⁻", "ωB97M-V": 2.86, "PBE0-D3(BJ)": 2.93, "r²SCAN-D4": 3.07, "B2GP-PLYP-D3(BJ)": 3.02, "CCSD(T)": 3.14}, {"member": "e⁻ + ZrCl2(OEt) → ZrCl2 + OEt⁻", "ωB97M-V": 3.68, "PBE0-D3(BJ)": 3.62, "r²SCAN-D4": 3.59, "B2GP-PLYP-D3(BJ)": 3.77, "CCSD(T)": 3.77}, {"member": "e⁻ + HfCl2(OEt) → HfCl2 + OEt⁻", "note": "In the reference determinant of CCSD(T), HfCl2 is a mixture of spins (⟨S²⟩ is 0.51, against 0.00 for a pure singlet), which makes CCSD(T) and B2GP-PLYP-D3(BJ) less sure.", "ωB97M-V": 3.53, "PBE0-D3(BJ)": 3.72, "r²SCAN-D4": 3.81, "B2GP-PLYP-D3(BJ)": 3.77, "CCSD(T)": 3.63}, {"member": "e⁻ + TaCl2(OEt) → TaCl2 + OEt⁻", "note": "The methods disagree on the spin of TaCl2: the doublet is lower in ωB97M-V, by up to 0.03 eV. The relaxed TaCl2 is taken as the quartet in every method. In ωB97M-V, TaCl2(OEt) is a mixture of spins (⟨S²⟩ is 0.25, against 0.00 for a pure singlet), and no energy is corrected for that.", "ωB97M-V": 3.6, "PBE0-D3(BJ)": 3.38, "r²SCAN-D4": 3.43, "B2GP-PLYP-D3(BJ)": 3.61, "CCSD(T)": 3.55}, {"member": "e⁻ + MoCl2(OEt) → MoCl2 + OEt⁻", "ωB97M-V": 2.26, "PBE0-D3(BJ)": 2.27, "r²SCAN-D4": 2.29, "B2GP-PLYP-D3(BJ)": 2.4, "CCSD(T)": 2.32}, {"member": "e⁻ + BCl2(OEt) → BCl2 + OEt⁻", "ωB97M-V": 4.3, "PBE0-D3(BJ)": 4.1, "r²SCAN-D4": 3.93, "B2GP-PLYP-D3(BJ)": 4.2, "CCSD(T)": 4.21}, {"member": "e⁻ + AlCl2(OEt) → AlCl2 + OEt⁻", "ωB97M-V": 3.29, "PBE0-D3(BJ)": 3.06, "r²SCAN-D4": 3.03, "B2GP-PLYP-D3(BJ)": 3.25, "CCSD(T)": 3.28}, {"member": "e⁻ + InCl2(OEt) → InCl2 + OEt⁻", "ωB97M-V": 1.32, "PBE0-D3(BJ)": 1.21, "r²SCAN-D4": 1.16, "B2GP-PLYP-D3(BJ)": 1.32, "CCSD(T)": 1.38}, {"member": "e⁻ + SiCl2(OEt) → SiCl2 + OEt⁻", "ωB97M-V": 1.29, "PBE0-D3(BJ)": 1.53, "r²SCAN-D4": 1.61, "B2GP-PLYP-D3(BJ)": 1.5, "CCSD(T)": 1.41}, {"member": "e⁻ + GeCl2(OEt) → GeCl2 + OEt⁻", "ωB97M-V": 0.04, "PBE0-D3(BJ)": 0.16, "r²SCAN-D4": 0.2, "B2GP-PLYP-D3(BJ)": 0.16, "CCSD(T)": 0.11}, {"member": "e⁻ + SnCl2(OEt) → SnCl2 + OEt⁻", "ωB97M-V": -0.27, "PBE0-D3(BJ)": -0.22, "r²SCAN-D4": -0.16, "B2GP-PLYP-D3(BJ)": -0.29, "CCSD(T)": -0.28}, {"member": "e⁻ + PCl2(OEt) → PCl2 + OEt⁻", "ωB97M-V": 2.2, "PBE0-D3(BJ)": 2.05, "r²SCAN-D4": 1.95, "B2GP-PLYP-D3(BJ)": 2.13, "CCSD(T)": 2.15}, {"member": "e⁻ + AsCl2(OEt) → AsCl2 + OEt⁻", "ωB97M-V": 1.58, "PBE0-D3(BJ)": 1.53, "r²SCAN-D4": 1.47, "B2GP-PLYP-D3(BJ)": 1.62, "CCSD(T)": 1.63}, {"member": "e⁻ + SbCl2(OEt) → SbCl2 + OEt⁻", "ωB97M-V": 1.5, "PBE0-D3(BJ)": 1.47, "r²SCAN-D4": 1.42, "B2GP-PLYP-D3(BJ)": 1.56, "CCSD(T)": 1.58}], "agreement": {"margin": 0.05, "all methods": {"on_each_member's_sign": {"agree": 16, "disagree": 0, "too_close_to_tell": 1}, "on_each_pair's_order": {"agree": 121, "disagree": 9, "too_close_to_tell": 6}}, "PBE0-D3(BJ) against ωB97M-V": {"on_each_member's_sign": {"agree": 16, "disagree": 0, "too_close_to_tell": 1}, "on_each_pair's_order": {"agree": 125, "disagree": 6, "too_close_to_tell": 5}, "mean_difference": -0.0335, "mean_absolute_difference_as_percent_of_the_mean_size": 5.0, "mean_absolute_difference_in_changes_between_members_as_percent_of_their_mean_size": 11.1}, "r²SCAN-D4 against ωB97M-V": {"on_each_member's_sign": {"agree": 16, "disagree": 0, "too_close_to_tell": 1}, "on_each_pair's_order": {"agree": 124, "disagree": 6, "too_close_to_tell": 6}, "mean_difference": -0.0412, "mean_absolute_difference_as_percent_of_the_mean_size": 7.3, "mean_absolute_difference_in_changes_between_members_as_percent_of_their_mean_size": 15.7}, "B2GP-PLYP-D3(BJ) against ωB97M-V": {"on_each_member's_sign": {"agree": 16, "disagree": 0, "too_close_to_tell": 1}, "on_each_pair's_order": {"agree": 128, "disagree": 4, "too_close_to_tell": 4}, "mean_difference": 0.0565, "mean_absolute_difference_as_percent_of_the_mean_size": 4.2, "mean_absolute_difference_in_changes_between_members_as_percent_of_their_mean_size": 9.4}, "CCSD(T) against ωB97M-V": {"on_each_member's_sign": {"agree": 16, "disagree": 0, "too_close_to_tell": 1}, "on_each_pair's_order": {"agree": 125, "disagree": 6, "too_close_to_tell": 5}, "mean_difference": 0.0671, "mean_absolute_difference_as_percent_of_the_mean_size": 3.9, "mean_absolute_difference_in_changes_between_members_as_percent_of_their_mean_size": 8.9}}}, {"quantity": "the threshold at 0 K of dissociative ionisation, in eV", "methods_and_checks": ["A threshold is the least energy that an electron has to bring for the parts at rest, with no barrier or resonance calculated, and a negative one means that the step gives out energy. Single points in PySCF, in a triple-zeta basis with diffuse functions (quadruple zeta for CCSD(T)), on ωB97X-D3(BJ) structures, with a shared spin–orbit shift and, unless the value is vertical, zero-point energy. A member may never have been made. Each ion has the lowest form that any start reached. Other isomers weren't searched for, and may lie lower. The check that follows covers only the members that are marked as within it. On 16 measured thresholds of dissociative ionisation (of halomethanes, three hydrides and three carbonyls), ωB97M-V is off by a mean of 0.25 eV (2.1%), which passes the limit of 3% that was set beforehand, as do its trends."], "members": [{"member": "e⁻ + ScCl2(OEt) → ScCl2⁺ + OEt + 2 e⁻", "note": "OEt keeps 1 imaginary mode, of up to 64i cm⁻¹, which pushing the atoms that way didn't remove.", "ωB97M-V": 12.13, "PBE0-D3(BJ)": 11.98, "r²SCAN-D4": 11.91, "B2GP-PLYP-D3(BJ)": 12.32, "CCSD(T)": 12.45}, {"member": "e⁻ + YCl2(OEt) → YCl2⁺ + OEt + 2 e⁻", "note": "OEt keeps 1 imaginary mode, of up to 64i cm⁻¹, which pushing the atoms that way didn't remove.", "ωB97M-V": 11.6, "PBE0-D3(BJ)": 11.4, "r²SCAN-D4": 11.36, "B2GP-PLYP-D3(BJ)": 11.68, "CCSD(T)": 11.8}, {"member": "e⁻ + LaCl2(OEt) → LaCl2⁺ + OEt + 2 e⁻", "note": "OEt keeps 1 imaginary mode, of up to 64i cm⁻¹, which pushing the atoms that way didn't remove.", "ωB97M-V": 10.87, "PBE0-D3(BJ)": 10.7, "r²SCAN-D4": 10.65, "B2GP-PLYP-D3(BJ)": 10.91, "CCSD(T)": 11.02}, {"member": "e⁻ + ZrCl2(OEt) → ZrCl2⁺ + OEt + 2 e⁻", "note": "OEt keeps 1 imaginary mode, of up to 64i cm⁻¹, which pushing the atoms that way didn't remove.", "ωB97M-V": 12.43, "PBE0-D3(BJ)": 12.3, "r²SCAN-D4": 12.29, "B2GP-PLYP-D3(BJ)": 12.61, "CCSD(T)": 12.69}, {"member": "e⁻ + HfCl2(OEt) → HfCl2⁺ + OEt + 2 e⁻", "note": "OEt keeps 1 imaginary mode, of up to 64i cm⁻¹, which pushing the atoms that way didn't remove.", "ωB97M-V": 12.74, "PBE0-D3(BJ)": 12.58, "r²SCAN-D4": 12.65, "B2GP-PLYP-D3(BJ)": 12.84, "CCSD(T)": 12.9}, {"member": "e⁻ + TaCl2(OEt) → TaCl2⁺ + OEt + 2 e⁻", "note": "In ωB97M-V, TaCl2(OEt) is a mixture of spins (⟨S²⟩ is 0.25, against 0.00 for a pure singlet), and no energy is corrected for that. OEt keeps 1 imaginary mode, of up to 64i cm⁻¹, which pushing the atoms that way didn't remove.", "ωB97M-V": 12.87, "PBE0-D3(BJ)": 12.59, "r²SCAN-D4": 12.62, "B2GP-PLYP-D3(BJ)": 12.92, "CCSD(T)": 13.03}, {"member": "e⁻ + MoCl2(OEt) → MoCl2⁺ + OEt + 2 e⁻", "note": "OEt keeps 1 imaginary mode, of up to 64i cm⁻¹, which pushing the atoms that way didn't remove.", "ωB97M-V": 12.5, "PBE0-D3(BJ)": 12.37, "r²SCAN-D4": 12.31, "B2GP-PLYP-D3(BJ)": 12.57, "CCSD(T)": 12.6}, {"member": "e⁻ + BCl2(OEt) → BCl2⁺ + OEt + 2 e⁻", "note": "OEt keeps 1 imaginary mode, of up to 64i cm⁻¹, which pushing the atoms that way didn't remove.", "ωB97M-V": 13.05, "PBE0-D3(BJ)": 13.01, "r²SCAN-D4": 12.91, "B2GP-PLYP-D3(BJ)": 13.11, "CCSD(T)": 13.21}, {"member": "e⁻ + AlCl2(OEt) → AlCl2⁺ + OEt + 2 e⁻", "note": "OEt keeps 1 imaginary mode, of up to 64i cm⁻¹, which pushing the atoms that way didn't remove.", "ωB97M-V": 12.57, "PBE0-D3(BJ)": 12.46, "r²SCAN-D4": 12.48, "B2GP-PLYP-D3(BJ)": 12.67, "CCSD(T)": 12.75}, {"member": "e⁻ + InCl2(OEt) → InCl2⁺ + OEt + 2 e⁻", "note": "OEt keeps 1 imaginary mode, of up to 64i cm⁻¹, which pushing the atoms that way didn't remove.", "ωB97M-V": 10.95, "PBE0-D3(BJ)": 10.81, "r²SCAN-D4": 10.89, "B2GP-PLYP-D3(BJ)": 11.05, "CCSD(T)": 11.15}, {"member": "e⁻ + SiCl2(OEt) → SiCl2⁺ + OEt + 2 e⁻", "note": "OEt keeps 1 imaginary mode, of up to 64i cm⁻¹, which pushing the atoms that way didn't remove.", "ωB97M-V": 12.46, "PBE0-D3(BJ)": 12.45, "r²SCAN-D4": 12.43, "B2GP-PLYP-D3(BJ)": 12.61, "CCSD(T)": 12.69}, {"member": "e⁻ + GeCl2(OEt) → GeCl2⁺ + OEt + 2 e⁻", "note": "OEt keeps 1 imaginary mode, of up to 64i cm⁻¹, which pushing the atoms that way didn't remove.", "ωB97M-V": 11.71, "PBE0-D3(BJ)": 11.64, "r²SCAN-D4": 11.69, "B2GP-PLYP-D3(BJ)": 11.85, "CCSD(T)": 11.93}, {"member": "e⁻ + SnCl2(OEt) → SnCl2⁺ + OEt + 2 e⁻", "note": "OEt keeps 1 imaginary mode, of up to 64i cm⁻¹, which pushing the atoms that way didn't remove.", "ωB97M-V": 11.21, "PBE0-D3(BJ)": 11.08, "r²SCAN-D4": 11.15, "B2GP-PLYP-D3(BJ)": 11.28, "CCSD(T)": 11.38}, {"member": "e⁻ + PCl2(OEt) → PCl2⁺ + OEt + 2 e⁻", "note": "OEt keeps 1 imaginary mode, of up to 64i cm⁻¹, which pushing the atoms that way didn't remove.", "ωB97M-V": 12.24, "PBE0-D3(BJ)": 12.21, "r²SCAN-D4": 12.14, "B2GP-PLYP-D3(BJ)": 12.33, "CCSD(T)": 12.4}, {"member": "e⁻ + AsCl2(OEt) → AsCl2⁺ + OEt + 2 e⁻", "note": "OEt keeps 1 imaginary mode, of up to 64i cm⁻¹, which pushing the atoms that way didn't remove.", "ωB97M-V": 11.73, "PBE0-D3(BJ)": 11.66, "r²SCAN-D4": 11.63, "B2GP-PLYP-D3(BJ)": 11.83, "CCSD(T)": 11.9}, {"member": "e⁻ + SbCl2(OEt) → SbCl2⁺ + OEt + 2 e⁻", "note": "OEt keeps 1 imaginary mode, of up to 64i cm⁻¹, which pushing the atoms that way didn't remove.", "ωB97M-V": 11.38, "PBE0-D3(BJ)": 11.25, "r²SCAN-D4": 11.25, "B2GP-PLYP-D3(BJ)": 11.45, "CCSD(T)": 11.52}], "agreement": {"margin": 0.05, "all methods": {"on_each_member's_sign": {"agree": 16, "disagree": 0}, "on_each_pair's_order": {"agree": 113, "disagree": 1, "too_close_to_tell": 6}}, "PBE0-D3(BJ) against ωB97M-V": {"on_each_member's_sign": {"agree": 16, "disagree": 0}, "on_each_pair's_order": {"agree": 115, "disagree": 0, "too_close_to_tell": 5}, "mean_difference": -0.122, "mean_absolute_difference_as_percent_of_the_mean_size": 1.0, "mean_absolute_difference_in_changes_between_members_as_percent_of_their_mean_size": 9.5}, "r²SCAN-D4 against ωB97M-V": {"on_each_member's_sign": {"agree": 16, "disagree": 0}, "on_each_pair's_order": {"agree": 114, "disagree": 0, "too_close_to_tell": 6}, "mean_difference": -0.13, "mean_absolute_difference_as_percent_of_the_mean_size": 1.1, "mean_absolute_difference_in_changes_between_members_as_percent_of_their_mean_size": 10.8}, "B2GP-PLYP-D3(BJ) against ωB97M-V": {"on_each_member's_sign": {"agree": 16, "disagree": 0}, "on_each_pair's_order": {"agree": 115, "disagree": 0, "too_close_to_tell": 5}, "mean_difference": 0.0994, "mean_absolute_difference_as_percent_of_the_mean_size": 0.8, "mean_absolute_difference_in_changes_between_members_as_percent_of_their_mean_size": 6.1}, "CCSD(T) against ωB97M-V": {"on_each_member's_sign": {"agree": 16, "disagree": 0}, "on_each_pair's_order": {"agree": 115, "disagree": 1, "too_close_to_tell": 4}, "mean_difference": 0.186, "mean_absolute_difference_as_percent_of_the_mean_size": 1.5, "mean_absolute_difference_in_changes_between_members_as_percent_of_their_mean_size": 7.0}}}, {"quantity": "the threshold at 0 K of dissociative attachment, with the electron on what remains, in eV", "methods_and_checks": ["A threshold is the least energy that an electron has to bring for the parts at rest, with no barrier or resonance calculated, and a negative one means that the step gives out energy. Single points in PySCF, in a triple-zeta basis with diffuse functions (quadruple zeta for CCSD(T)), on ωB97X-D3(BJ) structures, with a shared spin–orbit shift and, unless the value is vertical, zero-point energy. A member may never have been made. Each ion has the lowest form that any start reached. Other isomers weren't searched for, and may lie lower. Thresholds of attachment aren't checked against measurements."], "members": [{"member": "e⁻ + ScCl2(OEt) → ScCl2⁻ + OEt", "note": "ωB97M-V is 0.38 eV from CCSD(T) for this value, so the main value is unsure. In the reference determinant of CCSD(T), ScCl2⁻ is a mixture of spins (⟨S²⟩ is 0.34, against 0.00 for a pure singlet), which makes CCSD(T) less sure. Its own record has more doubts.", "ωB97M-V": 3.39, "PBE0-D3(BJ)": 3.46, "r²SCAN-D4": 3.53, "B2GP-PLYP-D3(BJ)": 3.68, "CCSD(T)": 3.77}, {"member": "e⁻ + YCl2(OEt) → YCl2⁻ + OEt", "note": "OEt keeps 1 imaginary mode, of up to 64i cm⁻¹, which pushing the atoms that way didn't remove.", "ωB97M-V": 3.45, "PBE0-D3(BJ)": 3.47, "r²SCAN-D4": 3.65, "B2GP-PLYP-D3(BJ)": 3.52, "CCSD(T)": 3.52}, {"member": "e⁻ + LaCl2(OEt) → LaCl2⁻ + OEt", "note": "OEt keeps 1 imaginary mode, of up to 64i cm⁻¹, which pushing the atoms that way didn't remove.", "ωB97M-V": 3.74, "PBE0-D3(BJ)": 3.64, "r²SCAN-D4": 3.53, "B2GP-PLYP-D3(BJ)": 3.69, "CCSD(T)": 3.63}, {"member": "e⁻ + ZrCl2(OEt) → ZrCl2⁻ + OEt", "note": "OEt keeps 1 imaginary mode, of up to 64i cm⁻¹, which pushing the atoms that way didn't remove.", "ωB97M-V": 3.67, "PBE0-D3(BJ)": 3.81, "r²SCAN-D4": 3.76, "B2GP-PLYP-D3(BJ)": 3.91, "CCSD(T)": 3.85}, {"member": "e⁻ + HfCl2(OEt) → HfCl2⁻ + OEt", "note": "OEt keeps 1 imaginary mode, of up to 64i cm⁻¹, which pushing the atoms that way didn't remove.", "ωB97M-V": 3.82, "PBE0-D3(BJ)": 3.9, "r²SCAN-D4": 4.07, "B2GP-PLYP-D3(BJ)": 4.03, "CCSD(T)": 3.94}, {"member": "e⁻ + TaCl2(OEt) → TaCl2⁻ + OEt", "note": "The methods disagree on the spin of TaCl2⁻: the singlet is lower in r²SCAN-D4, by up to 0.10 eV. The relaxed TaCl2⁻ is taken as the triplet in every method. In ωB97M-V, TaCl2(OEt) is a mixture of spins (⟨S²⟩ is 0.25, against 0.00 for a pure singlet), and no energy is corrected for that. Its own record has more doubts.", "ωB97M-V": 3.45, "PBE0-D3(BJ)": 3.49, "r²SCAN-D4": 3.73, "B2GP-PLYP-D3(BJ)": 3.65, "CCSD(T)": 3.59}, {"member": "e⁻ + MoCl2(OEt) → MoCl2⁻ + OEt", "note": "OEt keeps 1 imaginary mode, of up to 64i cm⁻¹, which pushing the atoms that way didn't remove.", "ωB97M-V": 1.45, "PBE0-D3(BJ)": 1.35, "r²SCAN-D4": 1.45, "B2GP-PLYP-D3(BJ)": 1.65, "CCSD(T)": 1.53}, {"member": "e⁻ + BCl2(OEt) → BCl2⁻ + OEt", "note": "OEt keeps 1 imaginary mode, of up to 64i cm⁻¹, which pushing the atoms that way didn't remove.", "ωB97M-V": 4.42, "PBE0-D3(BJ)": 4.4, "r²SCAN-D4": 4.34, "B2GP-PLYP-D3(BJ)": 4.58, "CCSD(T)": 4.44}, {"member": "e⁻ + AlCl2(OEt) → AlCl2⁻ + OEt", "note": "OEt keeps 1 imaginary mode, of up to 64i cm⁻¹, which pushing the atoms that way didn't remove.", "ωB97M-V": 2.41, "PBE0-D3(BJ)": 2.29, "r²SCAN-D4": 2.43, "B2GP-PLYP-D3(BJ)": 2.61, "CCSD(T)": 2.58}, {"member": "e⁻ + InCl2(OEt) → InCl2⁻ + OEt", "note": "OEt keeps 1 imaginary mode, of up to 64i cm⁻¹, which pushing the atoms that way didn't remove.", "ωB97M-V": -0.45, "PBE0-D3(BJ)": -0.54, "r²SCAN-D4": -0.54, "B2GP-PLYP-D3(BJ)": -0.42, "CCSD(T)": -0.33}, {"member": "e⁻ + SiCl2(OEt) → SiCl2⁻ + OEt", "note": "OEt keeps 1 imaginary mode, of up to 64i cm⁻¹, which pushing the atoms that way didn't remove.", "ωB97M-V": 1.76, "PBE0-D3(BJ)": 1.69, "r²SCAN-D4": 1.76, "B2GP-PLYP-D3(BJ)": 1.94, "CCSD(T)": 1.9}, {"member": "e⁻ + GeCl2(OEt) → GeCl2⁻ + OEt", "note": "OEt keeps 1 imaginary mode, of up to 64i cm⁻¹, which pushing the atoms that way didn't remove.", "ωB97M-V": 0.17, "PBE0-D3(BJ)": 0.14, "r²SCAN-D4": 0.17, "B2GP-PLYP-D3(BJ)": 0.34, "CCSD(T)": 0.33}, {"member": "e⁻ + SnCl2(OEt) → SnCl2⁻ + OEt", "note": "OEt keeps 1 imaginary mode, of up to 64i cm⁻¹, which pushing the atoms that way didn't remove.", "ωB97M-V": -0.32, "PBE0-D3(BJ)": -0.38, "r²SCAN-D4": -0.32, "B2GP-PLYP-D3(BJ)": -0.25, "CCSD(T)": -0.2}, {"member": "e⁻ + PCl2(OEt) → PCl2⁻ + OEt", "note": "OEt keeps 1 imaginary mode, of up to 64i cm⁻¹, which pushing the atoms that way didn't remove.", "ωB97M-V": 2.12, "PBE0-D3(BJ)": 2.03, "r²SCAN-D4": 2.03, "B2GP-PLYP-D3(BJ)": 2.21, "CCSD(T)": 2.17}, {"member": "e⁻ + AsCl2(OEt) → AsCl2⁻ + OEt", "note": "The methods disagree on the spin of AsCl2⁻: the triplet is lower in r²SCAN-D4, by up to 0.04 eV. The relaxed AsCl2⁻ is taken as the singlet in every method. OEt keeps 1 imaginary mode, of up to 64i cm⁻¹, which pushing the atoms that way didn't remove.", "ωB97M-V": 1.36, "PBE0-D3(BJ)": 1.33, "r²SCAN-D4": 1.36, "B2GP-PLYP-D3(BJ)": 1.52, "CCSD(T)": 1.5}, {"member": "e⁻ + SbCl2(OEt) → SbCl2⁻ + OEt", "note": "The methods disagree on the spin of SbCl2⁻: the triplet is lower in PBE0-D3(BJ) and r²SCAN-D4, by up to 0.10 eV. The relaxed SbCl2⁻ is taken as the singlet in every method. OEt keeps 1 imaginary mode, of up to 64i cm⁻¹, which pushing the atoms that way didn't remove.", "ωB97M-V": 1.16, "PBE0-D3(BJ)": 1.13, "r²SCAN-D4": 1.19, "B2GP-PLYP-D3(BJ)": 1.35, "CCSD(T)": 1.35}], "agreement": {"margin": 0.05, "all methods": {"on_each_member's_sign": {"agree": 16, "disagree": 0}, "on_each_pair's_order": {"agree": 111, "disagree": 6, "too_close_to_tell": 3}}, "PBE0-D3(BJ) against ωB97M-V": {"on_each_member's_sign": {"agree": 16, "disagree": 0}, "on_each_pair's_order": {"agree": 115, "disagree": 1, "too_close_to_tell": 4}, "mean_difference": -0.0244, "mean_absolute_difference_as_percent_of_the_mean_size": 2.9, "mean_absolute_difference_in_changes_between_members_as_percent_of_their_mean_size": 4.8}, "r²SCAN-D4 against ωB97M-V": {"on_each_member's_sign": {"agree": 16, "disagree": 0}, "on_each_pair's_order": {"agree": 114, "disagree": 3, "too_close_to_tell": 3}, "mean_difference": 0.0337, "mean_absolute_difference_as_percent_of_the_mean_size": 4.0, "mean_absolute_difference_in_changes_between_members_as_percent_of_their_mean_size": 8.1}, "B2GP-PLYP-D3(BJ) against ωB97M-V": {"on_each_member's_sign": {"agree": 16, "disagree": 0}, "on_each_pair's_order": {"agree": 114, "disagree": 2, "too_close_to_tell": 4}, "mean_difference": 0.151, "mean_absolute_difference_as_percent_of_the_mean_size": 6.8, "mean_absolute_difference_in_changes_between_members_as_percent_of_their_mean_size": 5.3}, "CCSD(T) against ωB97M-V": {"on_each_member's_sign": {"agree": 16, "disagree": 0}, "on_each_pair's_order": {"agree": 113, "disagree": 4, "too_close_to_tell": 3}, "mean_difference": 0.123, "mean_absolute_difference_as_percent_of_the_mean_size": 5.9, "mean_absolute_difference_in_changes_between_members_as_percent_of_their_mean_size": 5.8}}}]}